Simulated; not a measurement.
{"title": "A matched pair for the selective deposition of HfO₂: HfI₄, with butanal as the inhibitor, on W(110) and on SiO₂", "precursor": "HfI₄ [hafnium tetraiodide]", "inhibitor": "butanal", "co-reactant": "H₂O [water]", "series": ["Selective deposition: each precursor, after butanal, on two surfaces. The first is bare W(110), and the second is amorphous SiO₂ with 4.1 OH per nm²", "Selective deposition: HfI₄ [hafnium tetraiodide], after each inhibitor, on two surfaces. The first is bare W(110), and the second is amorphous SiO₂ with 4.1 OH per nm²"], "method": "Plane-wave PAW DFT, on periodic slabs. Learned potentials quenched any glass and proposed the poses and paths, and r²SCAN+rVV10 refined the lowest, so it gives the structures, bond lengths and charges. The other functionals' energies are single points on those structures, with hybrids only where the slab has a gap. A lower pose or path may exist, and only a few sorts of first reaction were searched. On a layer those were up to three sorts at what is left of the surface, and one attack on the inhibitor.", "known_errors": "Such calculations failed our test of whether they predict a measured selectivity. A kinetic rule, which we fixed beforehand, turned their energies into a call of growth on one surface, on the other, or with no selectivity. It was right for 22 of 50 published cases (44%), where always saying “no selectivity” is right for 25. Of the 25 selective cases it got 6 and had 3 backwards, and it called 9 of the other 25 selective. Where all the functionals agreed it was right for 19 of 38. On 24 further cases it got 11, as does that same guess. This tests the slabs, the energies and that rule together, and says nothing of any one energy's accuracy. The simpler comparisons of rates that are given here weren't tested themselves, and neither they nor the methods' agreement should be read as a forecast of whether or where a film grows. Each surface is one small, ideal patch, which is taken to stay as it is. A rate is that of the most reactive site that was found, however scarce, so a face with few such sites can seem as reactive as one with many. Steps, grain boundaries, dirt, later reactions, the precursor's decomposition in the gas and the growth of nuclei are left out, so a ratio of first steps' rates isn't a film's selectivity. This method's transition states missed our check against measurements: r²SCAN+rVV10 put 18 of 19, mostly of small molecules on silicon and metals, lower against the gas than experiments do, and was off by 0.38 eV on average (76% of their mean size, or 3.7 decades in a rate at 250 °C), and rev-vdW-DF2 by 0.30 eV (59%). A second check judged r²SCAN+rVV10's mean errors by pass marks that we fixed beforehand. Its measurements are mostly of small molecules, and its desorptions mostly of weakly bound ones, near 200 K. The 55 free-energy barriers to desorption from metals were 22% off, mostly too high, which passes, but is no better than guessing one value for all (rev-vdW-DF2 was 30% off, mostly too low, and misses). Without Au and Ag r²SCAN+rVV10's error is 32%, which would miss. The 31 on bare oxides and graphite were 18% off, which passes (rev-vdW-DF2 was 29% off, and misses). The 20 prefactors of desorption were 1.5 decades off, mostly too high, which only just passes, but is no better than guessing one value for all. The 16 free-energy barriers to a first reaction on metals were 26% off, mostly too low, which misses (rev-vdW-DF2 was 26% off, mostly too low, and misses). The 14 free-energy barriers to a layer's decomposition on metals were 51% off, mostly too high, which misses, and is no better than guessing one value for all (rev-vdW-DF2 was 50% off, and misses). The worst was four times too high, in a perfect layer that left its fragments no free site, and 3 more layers gave no value. The 10 chances that a precursor reacts at a collision were 4.2 decades off, too high in 8, which misses, and is no better than guessing one value for all (rev-vdW-DF2 was 4.0 decades off, too high in 8, and misses). About half of those references are our estimates from the dose that saturates a face, whereas the calculation is for its best site. The 12 chances that H₂ or CH₄ reacts at a collision with a metal were 1.6 decades off, too high in 12, which passes (rev-vdW-DF2 was 1.0 decades off, too high in 10, and passes). The 43 full layers' densities were 27% off, which misses. On metals the outcome was right for 42 of 43 molecules that react on heating, and 18 of 27 that leave whole, which misses. Another 5 of its slowest cases hadn't ended. No rate was checked for a precursor of Mo, Ru or Hf, on a native oxide, or for any precursor on a layer. The SiO₂ slab isn't in its lowest form. The values here count from the slab as it was prepared, unless they say otherwise.", "definitions": "Energies are electronic ones, in eV, with no zero-point term. A binding energy, a top and a reaction energy count from the surface and the molecule apart, and are negative where they lie lower. A reaction's top is its highest saddle, or what stands in for one, and its products may lie higher still. Its barrier is that top above the whole molecule's bound state, as it's given. No barrier was searched between that state and the gas or a path's start, so the desorption barrier is taken as the binding's size. A reaction's values are those of the site where its path was followed, and its product may lie lower at another. A table of the fastest reaction's rates takes each method's own fastest at each temperature. But on a layer each reaction's way in from the gas was followed too, and gives the top where it's the harder step. A layer's loss counts from the intact layer, with any co-reactant apart. It's that of one of the better-held molecules, so a weaker one may go sooner, and the last ones later. A method that has no value for it is given r²SCAN+rVV10's in the fates. Those and the uptakes are a freshly dosed layer's, before any co-reactant. A star marks what is bound to the surface, and ·H a molecule or ligand that has taken up a hydrogen.", "rates": {"about": "Rates are by transition-state theory, from each named method's energies on r²SCAN+rVV10's structures, with a value for each temperature. The spread is the range of the methods' logarithms. rev-vdW-DF2 and optB88-vdW are close kin, so their agreement shows little. Gases are ideal, with their translation, rigid rotation, symmetry number and spin. Calculated vibrations are r²SCAN+rVV10's harmonic ones, of the whole molecule and of the surface's light atoms that it engages. A small imaginary one counts as real, and any under 50 cm⁻¹ is raised to that. Vibrations from the clean face are r²SCAN+rVV10's harmonic ones for the same sort of state without the inhibitor, so they leave out any entropy that crowding takes. Estimated vibrations come from a rule of ours, which turns a gas's rigid motions into soft vibrations and is fitted to calculated ones, so their prefactors are only typical ones. On 919 calculated states, most of them outside that fit, it misses the free energy's thermal part by 12% on average (about 13-fold in a rate at 280 °C), and by far more with bulky ligands, so it's shifted to match a like calculated state where there is one. Every site is taken to cover 0.2 nm², to match the calculated one, to ignore its neighbours and to trap each molecule that strikes it while it's empty. Desorption follows from that by detailed balance. “At once” marks a constant over kT/h, about 10¹³ s⁻¹, where this theory fails and no spread is given. A reaction's rate is how fast an unreacted site is converted for good, if that were its only reaction. A product can fall back until its by-product leaves, or until a further step uses it up, which is assumed to take a second. Only the time that a site spends unreacted is counted, so a rate can exceed that step's. A layer's group that leaves as a molecule counts as lost only once it's in the gas. An H atom that splits off an arriving molecule on a metal is assumed not to return. The rate includes the wait for a molecule, so it can't exceed the collisions, and methods that all reach that limit may still differ on the barrier. Tunnelling, other conformers and a weakly bound molecule's free gliding are left out, so the spread isn't the whole error. These are single steps on an ideal face, and not rates of growth.", "celsius": [150, 250, 350], "pressures_Pa": {"precursor": 10, "inhibitor": 100, "co-reactant": 100}}, "surfaces": {"W(110)": {"is": "bare W(110)", "work_function_eV": {"r²SCAN+rVV10": 4.99}}, "SiO₂": {"is": "amorphous SiO₂ with 4.1 OH per nm²", "note": "This is one patch of 1.5 nm² of one glass, whose sites differ from each other and from other patches'. It has strained small rings, and hollows about 5 Å deep.", "its_form_here": "These are the values of another form of the surface, 0.02 eV below the prepared one in r²SCAN+rVV10, to which it relaxed once a molecule was taken off.", "slab's_band_edges_from_the_vacuum_eV": {"r²SCAN+rVV10": {"highest_filled": -7.92, "lowest_empty": -1.74}, "HSE06-D3(BJ)": {"highest_filled": -8.86, "lowest_empty": -1.55}}}}, "precursor_on_the_clean_surfaces": {"W(110)": {"cell": "1.13 nm², 64 atoms before the gas, 3×3 k-points and 510 eV", "whole_molecule": {"held_by": "4 bonds between its Hf and the face's W and 8 bonds between its I and the face's W", "shortest_distances_Å": {"its Hf to the face's W": 2.75, "its I to the face's W": 2.88}, "its_most_stretched_bond": "Hf–I, by 20%", "bader_charge_of_the_bound_molecule_e": -0.61, "binding_energy_eV": {"r²SCAN+rVV10": -5.53, "rev-vdW-DF2": -4.93, "optB88-vdW": -4.64, "spread": "0.89 eV (16%)"}, "vibrations": "calculated", "desorption": {"log10_prefactor_per_second_at_250_C": 18.0, "log10_rate_constant_per_second": {"r²SCAN+rVV10": [-46.6, -34.3, -25.9], "rev-vdW-DF2": [-39.4, -28.4, -21.0], "optB88-vdW": [-36.0, -25.7, -18.7], "spread": [10.6, 8.6, 7.2]}}}, "fastest_reaction_by_r²SCAN+rVV10_at_250_C": {"equation": "HfI₄ → HfI₃* + I*", "doubts": ["Some of these results are doubtful; see the notes after them."], "sort": "scission of its Hf–I bond", "lengths_at_its_top_Å": {"Hf–I, parting": 4.06}, "bader_charge_of_the_gas's_atoms_at_its_end_e": -0.66, "reaction_energy_eV": {"r²SCAN+rVV10": -5.5, "rev-vdW-DF2": -4.94, "optB88-vdW": -4.68, "spread": "0.82 eV (15%)"}, "vibrations": "calculated", "log10_prefactor_per_second_at_250_C": 12.3, "notes_on_the_results": {"doubts": ["By r²SCAN+rVV10 at 250 °C its product mostly falls back, so its rate rests on the assumed further step, and would be higher if that is quicker, as when its parts move apart on the metal or one of them desorbs."]}}}, "SiO₂": {"cell": "1.45 nm², 101 atoms before the gas, 1×1 k-points and 540 eV", "whole_molecule": {"held_by": "2 bonds between its Hf and the face's O and 1 hydrogen bond between its I and the face's H", "shortest_distances_Å": {"its Hf to the face's O": 2.27, "its I to the face's H": 2.64}, "its_most_stretched_bond": "Hf–I, by 6%", "bader_charge_of_the_bound_molecule_e": -0.02, "binding_energy_eV": {"r²SCAN+rVV10": -1.35, "rev-vdW-DF2": -1.09, "optB88-vdW": -1.35, "HSE06-D3(BJ)": -1.64, "ωB97M-V": -1.52, "spread": "0.55 eV (41%)"}, "vibrations": "calculated", "desorption": {"log10_prefactor_per_second_at_250_C": 18.6, "log10_rate_constant_per_second": {"r²SCAN+rVV10": [3.4, 6.3, 8.3], "rev-vdW-DF2": [6.5, 8.8, 10.4], "optB88-vdW": [3.4, 6.3, 8.3], "HSE06-D3(BJ)": [0.0, 3.5, 5.9], "ωB97M-V": [1.4, 4.7, 6.9], "spread": [6.5, 5.3, 4.5]}}}, "fastest_reaction_by_r²SCAN+rVV10_at_250_C": {"equation": "O–H* + HfI₄ → O–HfI₃* + HI", "sort": "exchange of its I with the face's O–H", "lengths_at_its_top_Å": {"O–H, parting": 1.35, "H–I, forming": 1.8, "Hf–O, forming": 2.02}, "reaction_energy_with_the_by_product_in_the_gas_eV": {"r²SCAN+rVV10": -0.58, "rev-vdW-DF2": -0.41, "optB88-vdW": -0.64, "HSE06-D3(BJ)": -0.67, "ωB97M-V": -0.8, "spread": "0.39 eV (67%)"}, "the_same_with_the_product_settled_to_a_lower_form_which_the_rates_do_not_use_eV": {"r²SCAN+rVV10": -0.7, "rev-vdW-DF2": -0.58, "optB88-vdW": -0.75, "HSE06-D3(BJ)": -0.79, "ωB97M-V": -0.87, "spread": "0.29 eV (41%)"}, "desorption_barrier_of_the_by_product_eV": {"r²SCAN+rVV10": 0.32, "rev-vdW-DF2": 0.29, "optB88-vdW": 0.37, "HSE06-D3(BJ)": 0.41, "ωB97M-V": 0.3, "spread": "0.12 eV (38%)"}, "vibrations": "calculated", "log10_prefactor_per_second_at_250_C": 13.8}}}, "inhibitor_on_the_clean_surfaces": {"W(110)": {"cell": "1.13 nm², 64 atoms before the gas, 3×3 k-points and 540 eV", "whole_molecule": {"held_by": "2 bonds between its O and the face's W and 4 bonds between its C and the face's W", "shortest_distances_Å": {"its O to the face's W": 2.07, "its C to the face's W": 2.24}, "its_most_stretched_bond": "C–O, by 20%", "bader_charge_of_the_bound_molecule_e": -1.05, "binding_energy_eV": {"r²SCAN+rVV10": -2.76, "rev-vdW-DF2": -2.35, "optB88-vdW": -2.26, "spread": "0.50 eV (18%)"}, "vibrations": "calculated", "desorption": {"log10_prefactor_per_second_at_250_C": 18.8, "log10_rate_constant_per_second": {"r²SCAN+rVV10": [-13.9, -7.7, -3.4], "rev-vdW-DF2": [-9.1, -3.8, -0.2], "optB88-vdW": [-8.0, -2.9, 0.6], "spread": [5.9, 4.8, 4.0]}}}, "fastest_reaction_by_r²SCAN+rVV10_at_250_C": {"equation": "butanal → C₄H₇O* + H*, by C–H scission", "doubts": ["Some of these results are doubtful; see the notes after them."], "sort": "scission of one of its C–H bonds", "lengths_at_its_top_Å": {"C–H, parting": 1.56}, "bader_charge_of_the_gas's_atoms_at_its_end_e": -1.64, "vibrations": "calculated", "log10_prefactor_per_second_at_250_C": 13.2, "notes_on_the_results": {"doubts": ["By r²SCAN+rVV10 at 250 °C its H could return within a second, so its rate holds only if that H is carried off.", "Its reaction energy is that of a lower form of the product, to which no way was calculated."]}}}, "SiO₂": {"cell": "1.45 nm², 101 atoms before the gas, 1×1 k-points and 540 eV", "whole_molecule": {"held_by": "2 hydrogen bonds between its O and the face's H", "shortest_distances_Å": {"its O to the face's H": 1.8}, "bader_charge_of_the_bound_molecule_e": 0.05, "binding_energy_eV": {"r²SCAN+rVV10": -1.19, "rev-vdW-DF2": -1.14, "optB88-vdW": -1.36, "HSE06-D3(BJ)": -1.23, "ωB97M-V": -1.19, "spread": "0.22 eV (18%)"}, "vibrations": "calculated", "desorption": {"log10_prefactor_per_second_at_250_C": 18.0, "log10_rate_constant_per_second": {"r²SCAN+rVV10": [5.1, 7.6, 9.2], "rev-vdW-DF2": [5.7, 8.1, 9.6], "optB88-vdW": [3.0, 5.9, 7.8], "HSE06-D3(BJ)": [4.6, 7.2, 8.9], "ωB97M-V": [5.1, 7.6, 9.2], "spread": [2.7, 2.2, 1.8]}}}, "fastest_reaction_by_r²SCAN+rVV10_at_250_C": {"equation": "O–H* + butanal → O–(butanal·H)*", "doubts": ["Some of these results are doubtful; see the notes after them."], "sort": "addition of the face's O–H across its C=O bond", "lengths_at_its_top_Å": {"O–H, parting": 1.63, "H–O, forming": 1.02, "C–O, forming": 2.07}, "bader_charge_of_the_gas's_atoms_at_its_end_e": -0.03, "vibrations": "calculated", "log10_prefactor_per_second_at_250_C": 12.4, "notes_on_the_results": {"doubts": ["By r²SCAN+rVV10 at 250 °C its product mostly falls back, so its rate rests on the assumed further step, and would be higher if that is quicker."]}}, "other_reactions": [{"equation": "butanal → C₄H₈O*, with new covalent bonds"}]}}, "inhibitor_layers": {"W(110)": {"form": "a layer of C₄H₇O from butanal, held by O–W and C–W bonds (butanal → C₄H₇O* + ½ H₂)", "height_Å": 5.2, "bonds_to_the_face": {"C–W": {"mean_Å": 2.38}, "O–W": {"for_each_molecule": 1.5, "mean_Å": 2.09}}, "share_of_the_face_hidden_from_above": 0.92, "widest_opening_from_above_Å": 1.2, "widest_opening_with_one_missing_Å": 2.7, "energy_of_adding_the_first_eV": {"r²SCAN+rVV10": -2.32, "rev-vdW-DF2": -2.05, "optB88-vdW": -1.98, "spread": "0.34 eV (15%)"}, "loss_by_H₂O": {"equation": "C₄H₇O* + H₂O → butanal + OH*", "doubts": ["Some of these results are doubtful; see the notes after them."], "reaction_energy_with_the_by_product_in_the_gas_eV": {"r²SCAN+rVV10": 1.0, "rev-vdW-DF2": 0.95, "optB88-vdW": 0.92, "spread": "0.08 eV (8%)"}, "vibrations": "calculated", "log10_rate_per_molecule_per_second": {"r²SCAN+rVV10": [-6.5, -5.0], "rev-vdW-DF2": [-7.9, -6.1, -4.9], "optB88-vdW": [-7.7, -4.8]}, "notes_on_the_results": {"doubts": ["A stretch of its way has no located saddle, and a higher one may lie there.", "The layer is crowded, in that its weakest molecule gains 0.4 eV less than a lone one in r²SCAN+rVV10. Any one molecule's loss can relieve that, so a fast loss may only thin the layer."]}}}, "SiO₂": {"no_layer": "No layer was built, since by r²SCAN+rVV10 the whole molecule leaves within a second even at 100 °C, and no reaction that was found would leave a lasting product within an hour at 1 kPa and up to 400 °C."}}, "precursor_on_a_full_layer": {"W(110)": {"cell": "1.48 nm², with 156 atoms in the slab and its layer, 2×2 k-points and a cutoff of 540 eV", "whole_molecule": {"held_by": "no bond or hydrogen bond, going by distances", "shortest_distances_Å": {"its Hf to an inhibitor's H": 3.0}, "height_of_its_Hf_above_the_undisturbed_layer's_highest_heavy_atom_Å": 3.0, "bader_charge_of_the_bound_molecule_e": 0.04, "binding_energy_eV": {"r²SCAN+rVV10": -0.4, "rev-vdW-DF2": -0.34, "optB88-vdW": -0.52, "spread": "0.18 eV (45%)"}, "vibrations": "estimated", "desorption": {"log10_rate_constant_per_second": {"r²SCAN+rVV10": ["at once", "at once", "at once"], "rev-vdW-DF2": ["at once", "at once", "at once"], "optB88-vdW": [12.9, "at once", "at once"]}}}}}, "precursor_on_a_layer_with_one_molecule_missing": {"W(110)": {"cell": "1.48 nm², with 144 atoms in the slab and its layer, 2×2 k-points and a cutoff of 540 eV", "whole_molecule": {"held_by": "bonding of its Hf to an inhibitor's O and bonding of its I to the face's W", "shortest_distances_Å": {"its I to the face's W": 2.83, "its Hf to an inhibitor's O": 2.05}, "height_of_its_Hf_above_the_undisturbed_layer's_highest_heavy_atom_Å": -0.5, "bader_charge_of_the_bound_molecule_e": 0.14, "binding_energy_eV": {"r²SCAN+rVV10": -1.94, "rev-vdW-DF2": -1.59, "optB88-vdW": -1.78, "spread": "0.35 eV (18%)"}, "vibrations": "estimated", "desorption": {"log10_prefactor_per_second_at_250_C": 18.8, "log10_rate_constant_per_second": {"r²SCAN+rVV10": [-3.5, 0.7, 3.6], "rev-vdW-DF2": [0.6, 4.1, 6.5], "optB88-vdW": [-1.7, 2.2, 4.9], "spread": [4.1, 3.4, 2.9]}}}, "reactions": "No further reaction was searched, since in the learned potential the precursor reacts freely with the face itself. The products of scission of its Hf–I bond didn't keep their bonds as DFT relaxed them."}}, "comparison": {"about": "These are calculated steps on ideal slabs, and no forecast of whether or where a film grows, even where the methods agree. A rule that we built on such steps called 22 of 50 published cases of selective deposition rightly (44%), where always saying “no selectivity” gets 25. What follows comes from the same states as the rates above. The precursor's uptake is how often an empty site gains it for at least a second. Where the bound molecule stays that long, every collision is assumed to count, less any that a calculated saddle before that state turns back. Otherwise it's the collisions times the chance of its likeliest reaction that leaves its central atom there. It has a range where a product can fall back or carry that atom off, or where the whole molecule, if it ignored its neighbours, would fill most sites but leaves within a second, as the further step that uses that state up takes a second or no time. Where r²SCAN+rVV10 has a by-product leave within that second, its calculated exit is the further step, and gives no range. By our own criterion the inhibitor stays where a lone molecule takes the layer's form within 100 s at 100 Pa, and then can't return to the gas within a second. A form that loses an H to a metal, or an acidic one to a bare metallic nitride's N or a metal's adsorbed O (whose hop to the metal is assumed), stays instead unless it's over 0.2 eV uphill in free energy, with that H adsorbed or gone as H₂ at 0.1 Pa, and always where we lack the H's energy. The layer is then taken to be complete, unless heat removes one of its molecules, or takes one over the top of a scission on a metal (other than a β hydrogen's), within a second, which may only thin it, and the precursor then has no rate. Nor has it where a form that wouldn't last crosses such a top, or loses one of two fragments other than H, sooner than it returns to the gas. Otherwise, where no form stays the surface is taken to be clean, though a few molecules may still break there, and where only another form does, whose layer wasn't calculated, the precursor has no rate. A layer is full by our own cut-off on what a further molecule gains, and a missing molecule's site is as it was before the inhibitor came. Further bonds, cross-links and reactions of a molecule's leftover ligands are left out, and only a few sorts of loss were searched. A form that has given off a by-product is assumed not to return, though on a hydroxylated oxide it might, by taking a neighbouring OH's proton.", "the_inhibitor's_fate": {"W(110)": {"note": "These leave out its decomposition, which has no calculated rate.", "r²SCAN+rVV10": ["stays unless it decomposes", "stays unless it decomposes", "stays unless it decomposes"], "rev-vdW-DF2": ["stays unless it decomposes", "stays unless it decomposes", "stays unless it decomposes"], "optB88-vdW": ["stays unless it decomposes", "stays unless it decomposes", "stays unless it decomposes"]}, "SiO₂": {"r²SCAN+rVV10": ["reacts too slowly to stay", "reacts too slowly to stay", "reacts too slowly to stay"], "rev-vdW-DF2": ["reacts too slowly to stay", "reacts too slowly to stay", "reacts too slowly to stay"], "optB88-vdW": ["reacts too slowly to stay", "reacts too slowly to stay", "reacts too slowly to stay"], "HSE06-D3(BJ)": ["reacts too slowly to stay", "reacts too slowly to stay", "reacts too slowly to stay"], "ωB97M-V": ["reacts too slowly to stay", "reacts too slowly to stay", "reacts too slowly to stay"]}}, "log10_of_the_precursor's_uptake_on_W(110)_over_that_on_SiO₂": {"without the inhibitor": {"r²SCAN+rVV10": [0.0, 0.0, 0.0], "rev-vdW-DF2": [0.0, 0.0, 0.2], "optB88-vdW": [0.0, 0.0, 0.0], "spread": [0.0, 0.0, 0.2]}}, "at_250_C": {"the inhibitor": "By r²SCAN+rVV10, on W(110) the inhibitor stays unless it decomposes, and on SiO₂ it reacts too slowly to stay. On W(110) no rate is given for the layer's loss by heat.", "without the inhibitor": "By r²SCAN+rVV10, on W(110) the precursor binds by 5.5 eV and stays, and is assumed to be taken up at every collision, which is an upper limit, as any barrier on its way in is left out. On SiO₂ the precursor is taken up by reacting (O–H* + HfI₄ → O–HfI₃* + HI), at about 10^4 s⁻¹. Its calculated uptake is within tenfold on the two by all 3 methods. It's over 1 s⁻¹ on both by all 3 methods."}}}